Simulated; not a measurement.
{"formula": "AgSO3", "space_group": "P2_1/c", "property": "elastic stiffness", "method": {"name": "r²SCAN, from the stresses under strains of about 1% with the atoms relaxed, at 0 K", "program": "dft", "known_error": "In our tests of r²SCAN on semiconductors and insulators without moments, the bulk modulus was typically 6% from the measured one (167 crystals), and the shear modulus 4%, mostly too high (57)."}, "notes": ["The constants are the independent ones, in Voigt's notation, with x along a and y in the plane of a and b.", "The first three moduli are a polycrystal's, as Hill's means of Reuss's and Voigt's bounds, and they give the sound speeds and the Debye temperature. The hydrostatic bulk modulus is a single crystal's, in the limit of zero pressure. The minimum conductivity is Cahill's estimate of what vibrations alone would carry in the same solid fully disordered, at high temperature, and isn't the crystal's.", "An elastically stable crystal can still have unstable vibrations.", "The remaining notes are on the crystal's structure and ground state.", "r²SCAN puts Cu's and Ag's filled d levels too high, so such a compound's gap is typically 0.8 to 1.5 eV too narrow, and can close."], "values": {"bulk_modulus_GPa": 16.0, "shear_modulus_GPa": 5.2, "young_modulus_GPa": 14.0, "poisson_ratio": 0.35, "elastically_stable": true, "elastic_constants_GPa": {"C11": 31.8, "C12": 16.1, "C13": 15.0, "C22": 21.8, "C23": 9.8, "C33": 19.2, "C44": 7.2, "C55": 5.5, "C66": 4.4, "C15": 2.1, "C25": 3.6, "C35": -1.0, "C46": 1.3}, "density_g_per_cm3": 4.1, "hydrostatic_bulk_modulus_GPa": 14.9, "bulk_modulus_bounds_GPa": [14.9, 17.2], "shear_modulus_bounds_GPa": [4.8, 5.5], "universal_anisotropy_index": 0.98, "bulk_over_shear_modulus": 3.11, "young_moduli_along_x_y_z_GPa": [15.7, 11.6, 10.6], "linear_compressibilities_along_x_y_z_per_TPa": [-0.95, 33.3, 35.0], "longitudinal_sound_speed_km_per_s": 2.36, "transverse_sound_speed_km_per_s": 1.12, "mean_sound_speed_km_per_s": 1.26, "debye_temperature_K": 152, "minimum_lattice_thermal_conductivity_W_per_m_K": 0.42}, "structure": {"cell": {"a": 5.707, "b": 6.04, "c": 10.19, "beta": 119.96}, "sites": [["Ag", "4e", 0.1984, 0.1162, 0.2559], ["S", "4e", 0.1527, 0.6215, 0.0663], ["O", "4e", 0.0068, 0.7798, 0.1092], ["O", "4e", 0.2373, 0.7116, 0.9638], ["O", "4e", 0.3629, 0.4958, 0.1937]], "relaxed_in": "r²SCAN", "starting_structure": "a calculated one from the Alexandria database"}, "ground_state": {"method": "r²SCAN", "program": "dft", "energy_above_hull_meV_per_atom": 62, "magnetic_order": "none"}, "run_times": {"this_property": ["r²SCAN relaxation in a fixed cell for the elastic constants, 9 runs (20 atoms, 60 k-points): from 10 s (1 step) to 31 s (7 steps) on 16 vCPUs (AMD EPYC), summing to 3.3 min."]}}